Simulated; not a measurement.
{"formula": "Zn3(BO3)2", "space_group": "C2/c", "property": "band gap under pressure", "method": {"name": "r²SCAN, from cells of slightly less and more volume with the shape and atoms relaxed, at 0 K", "program": "dft", "known_error": "In our tests of r²SCAN on nine mostly stiff crystals without moments, the gap's dE/d ln V was on average 1.0 eV from the measured one and its dE/dP 7 meV per GPa, though a soft crystal's error per GPa can be many times that."}, "notes": ["The remaining notes are on the crystal's structure and ground state.", "The gap in r²SCAN is typically 20 to 30% too narrow, by our tests."], "caution": "Some of these results are doubtful; see the notes after them.", "values": {"gap_slope_with_pressure_meV_per_GPa": 37.0, "gap_slope_with_log_volume_eV": -2.86, "least_direct_gap_slope_with_log_volume_eV": null, "hydrostatic_bulk_modulus_GPa": 77.1}, "structure": {"cell": {"a": 23.779, "b": 5.034, "c": 8.407, "beta": 103.23}, "sites": [["Zn", "8f", 0.0499, 0.1754, 0.1771], ["Zn", "8f", 0.1271, 0.3166, 0.8795], ["Zn", "8f", 0.2091, 0.3081, 0.211], ["B", "8f", 0.0654, 0.3231, 0.538], ["B", "8f", 0.1871, 0.1851, 0.5196], ["O", "8f", 0.0364, 0.1977, 0.3994], ["O", "8f", 0.0805, 0.1812, 0.6812], ["O", "8f", 0.0811, 0.4131, 0.0404], ["O", "8f", 0.1629, 0.3244, 0.3788], ["O", "8f", 0.1843, 0.0876, 0.0199], ["O", "8f", 0.2153, 0.3154, 0.6596]], "relaxed_in": "r²SCAN", "starting_structure": "a measured one from the Crystallography Open Database"}, "ground_state": {"method": "r²SCAN", "program": "dft", "energy_above_hull_meV_per_atom": 28, "band_gap_eV": 3.42, "magnetic_order": "none"}, "notes_on_the_results": {"notes": ["With 2% less and more volume (steps of 0.02 in ln V), and the shape and atoms relaxed, the pressure changes by +1.58 and −1.50 GPa, which is a bulk modulus of 77.1 GPa. Each 1% of volume changes a by 0.91%, b by 0.03% and c by 0.15%, and the angles too.", "The r²SCAN gap changes by +54 meV when squeezed and by −60 meV when stretched, so dE/d ln V is −2.86 eV and dE/dP is 37.0 meV per GPa.", "The least direct gap changes by +46 meV when squeezed and by −55 meV when stretched. Those make no single slope. The squeezed side alone gives a dE/d ln V of −2.29 eV and the stretched side −2.74, and neither counts as a result."]}, "run_times": {"this_property": ["r²SCAN relaxation in a fixed cell, 9 runs (44 atoms, 100 k-points): from 32 s to 58 s (both of those: 5 steps) on 16 vCPUs (AMD EPYC), summing to 6.6 min.", "r²SCAN single point with band energies, 3 runs (44 atoms, 25 k-points): from 9 s to 13 s (both of those: bands at 23 k-points) on 16 vCPUs (AMD EPYC), summing to 33 s.", "Together these used 1.9 vCPU-hours."]}}